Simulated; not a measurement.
{"formula": "Sr4InN", "space_group": "Cmcm", "property": "plasma frequency and Fermi velocity", "method": {"name": "r²SCAN+rVV10", "program": "The DFT code and BoltzTraP2 26.3.1", "known_error": "In our tests on 28 metals, its plasma frequencies missed the measured ones by 13% in the median and were mostly too high, most of all in the magnets Fe and FeSn, at 1.7 and 2.6 times the measured."}, "notes": ["BoltzTraP2 interpolated the bands from 268 irreducible k-points. The sums over the Fermi surface are at 300 K, without spin–orbit coupling. The plasma frequency is Drude's, unscreened. All electrons are taken to have one mean free path λ, which isn't calculated. Correlations that make electrons heavier are left out.", "These are the figures of the magnetic order that is given, and can change much with that order.", "The remaining notes are on the crystal's structure and ground state.", "r²SCAN+rVV10 can give a metal moments that are too large, or that the real one lacks, and can choose the wrong order."], "structure": {"cell": {"a": 5.331, "b": 19.618, "c": 7.498}, "sites": [["Sr", "4a", 0, 0, 0], ["Sr", "4c", 0, 0.416, 0.25], ["Sr", "8f", 0, 0.1789, 0.5069], ["In", "4c", 0, 0.6086, 0.25], ["N", "4c", 0, 0.9054, 0.25]], "relaxed_in": "r²SCAN+rVV10", "starting_structure": "a calculated one from the Alexandria database"}, "values": {"plasma_frequency_eV": 1.78, "rms_fermi_velocity_1e5_m_per_s": 2.8, "resistivity_times_mean_free_path_1e-16_ohm_m2": 49.9, "lowest_plasma_frequency_eV": 0.84, "highest_plasma_frequency_eV": 2.62, "resistivity_times_mean_free_path_along_best_axis_1e-16_ohm_m2": 26.4, "resistivity_times_mean_free_path_along_worst_axis_1e-16_ohm_m2": 160, "spin_polarisation_of_current_percent": 51}, "ground_state": {"method": "r²SCAN+rVV10", "program": "dft", "energy_above_hull_meV_per_atom": 24, "magnetic_order": "ferromagnetic", "kind_of_order_is_decided_in_this_method": false}, "notes_on_the_results": {"notes": ["The plasma frequency is 2.62 eV along a, 1.41 along c and 0.84 along b, with a root mean square of 1.78.", "The resistivity times λ is 26.4 × 10⁻¹⁶ Ω m² along a, 62.5 along c and 160 along b, with a harmonic mean of 49.9.", "The mean plasma frequency is 1.55 eV for the majority spin and 0.88 eV for the minority spin, which add in squares. In these sums the two spins have 0.43 and 0.08 states per eV and atom, with root-mean-square velocities of 2.65 and 3.55 × 10⁵ m/s. With one relaxation time, the current's spin polarisation is 51%, in favour of the majority spin."]}, "run_times": {"this_property": ["r²SCAN+rVV10 single point with band energies, 5 runs (12 atoms, 240 k-points, spin-polarised): from 34 s (bands at 108 k-points) to 65 s (bands at 320 k-points) on 16 vCPUs (AMD EPYC), summing to 4.2 min.", "BoltzTraP2, band interpolation and Boltzmann transport, 3 runs (12 atoms, 11 bands): from 2 s (42 irreducible k-points) to 5 s (268 irreducible k-points) on 4 vCPUs (Intel Xeon), summing to 10 s.", "Together these used 67 vCPU-minutes."]}}